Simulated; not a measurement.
{"material": "amorphous Sn₁₀Te₇₀Se₂₀", "family": "selector and phase-change alloys", "design": {"base": "Te", "second": "Sn", "second_percent": 10, "third": "Se", "third_percent": 20, "fourth": null, "fourth_percent": 0}, "nominal_atomic_percent": {"Se": 20.0, "Sn": 10.0, "Te": 70.0}, "method": "One cell of this glass, which learned potentials quenched from the melt and DFT then relaxed. One cell's values scatter about the glass's. The melts were cooled under a load, which was chosen to bring six trial glasses near their measured densities. So fast a quench leaves more disorder than a real glass has, and the composition may really crystallise or unmix. VASP then calculated the cells in r²SCAN+rVV10 at one k-point, without spin. A cell counts as relaxed if no force is over 0.15 eV/Å. A learned potential proposes how the ions follow a strain or a field, and directions in which it slides are pinned. That can leave one cell's modulus a fifth too high. The moduli are Voigt's averages, an upper bound. Neighbours are counted within 0.4 Å of the sum of their covalent radii but not across four-membered rings, and their means are over the atoms. The mean bond length averages each kind of bond's median. The formation energy is from the elements' crystals and molecules, whose runs had their own cutoff and k-meshes, with no correction. The electrons' responses are plain r²SCAN's. The spectrum is of independent electrons on a finer mesh, with the empty bands raised by HSE06's shift. Tauc's line is fitted where α is 100,000 to 400,000 per cm. The index is at 1550 nm, from that spectrum alone. The index leaves out the defects' absorption, below the Tauc gap or under 0.25 eV in r²SCAN. A nearly gapless cell's index can be a fifth from the others'.", "check_against_measurements": {"summary": "Against measurements on chalcogenide films and glasses, this method's mean error, and its root-mean-square error in a change, were: density 3% low and 4% (32 cases, and 1 with no value); Young's modulus 14% low and 20% (32 cases); index 7% high and 11% (18 cases); dielectric constant κ 4% high and 24% (8 cases, and 2 with no value); Tauc gap 22% low and 29% (27 cases). Over amorphous materials of all sorts, they were 1% high and 2% for 50 bond lengths, and 1% high and 13% for 53 coordination numbers. Between like materials the Tauc gap did no better than predicting no change. There were too few cases to judge dielectric constant κ. No formation energy or thermal conductivity was compared.", "properties": {"density": {"bar": "met", "least_change_taken_as_resolved": "10%"}, "Young's modulus": {"bar": "missed, with an error in a change of 20%, against a bar of 13% and 44% for predicting no change", "least_change_taken_as_resolved": "22%"}, "refractive index": {"bar": "missed, with an error in a change of 11%, against a bar of 3.5% and 22% for predicting no change", "least_change_taken_as_resolved": "13%"}, "mean bond length": {"bar": "missed, with an error in a change of 2.7% among films, against a bar of 2% and 22% for predicting no change", "least_change_taken_as_resolved": "4%"}, "mean coordination number": {"bar": "missed, with an error in a change of 13% (15% among films), against a bar of 10% and 69% for predicting no change", "least_change_taken_as_resolved": "17%"}}, "failed": {"Tauc gap, between like materials": "an error in a change of 29%, against a bar of 9% and 24% for predicting no change"}}, "atoms_in_the_cell": {"Se": 20, "Sn": 10, "Te": 70}, "density_g_per_cm3": 5.605, "youngs_modulus_gpa": 20.534, "mean_coordination": 2.44, "mean_bond_length_angstrom": 2.779, "formation_energy_ev_per_atom": 0.024, "refractive_index": 4.694, "tauc_gap_ev": 0.523, "bulk_modulus_gpa": 15.108, "shear_modulus_gpa": 8.062, "electronic_dielectric_constant": 18.128, "hse06_gap_between_levels_at_gamma_ev": 0.654, "failures": [], "structure_from_the_learned_potential": {"cubic_cell_side_angstrom": 15.013, "positions_angstrom": {"Se": [[10.734, 4.805, 0.611], [12.503, 6.638, 8.212], [10.197, 4.384, 8.747], [2.557, 7.71, 11.013], [14.486, 11.249, 9.876], [2.804, 4.233, 13.536], [6.272, 14.93, 5.941], [4.021, 6.356, 14.77], [14.974, 11.905, 6.052], [6.351, 3.37, 8.469], [7.992, 6.362, 10.672], [2.852, 3.67, 9.692], [6.521, 3.466, 12.509], [0.809, 14.602, 10.198], [3.308, 11.466, 8.71], [0.178, 7.239, 14.536], [2.023, 7.472, 3.121], [3.256, 10.253, 14.314], [1.853, 2.086, 12.44], [2.043, 14.623, 6.147]], "Sn": [[5.289, 13.02, 9.356], [9.159, 6.87, 8.125], [1.634, 5.556, 1.189], [2.4, 7.946, 13.601], [4.117, 0.954, 6.89], [1.141, 12.845, 8.246], [8.113, 3.774, 10.32], [0.469, 1.88, 5.83], [0.932, 5.647, 9.624], [4.421, 4.513, 11.529]], "Te": [[5.677, 12.909, 0.926], [0.77, 1.957, 2.932], [13.453, 8.533, 6.879], [6.604, 9.004, 1.204], [9.176, 14.235, 0.136], [7.116, 12.291, 3.408], [11.86, 5.95, 12.207], [11.233, 9.614, 3.832], [6.773, 4.692, 1.446], [13.915, 4.855, 2.653], [8.695, 8.33, 12.972], [11.128, 11.728, 5.58], [6.956, 9.501, 9.0], [4.558, 12.646, 4.66], [12.875, 9.442, 13.605], [11.352, 10.358, 8.014], [7.093, 11.812, 7.515], [4.413, 2.08, 0.403], [0.635, 13.091, 2.524], [7.792, 9.17, 4.26], [13.523, 0.078, 2.73], [2.084, 0.69, 14.548], [14.902, 13.199, 13.429], [0.249, 1.773, 9.074], [1.17, 11.399, 11.79], [5.214, 7.056, 10.743], [10.395, 2.955, 2.586], [4.507, 0.67, 9.603], [9.148, 10.181, 10.855], [0.595, 5.999, 4.986], [6.343, 5.741, 7.443], [12.425, 7.035, 1.717], [4.041, 13.783, 13.31], [6.483, 12.591, 11.942], [3.628, 3.198, 3.334], [7.008, 4.943, 4.755], [11.671, 4.092, 4.902], [9.769, 0.562, 4.462], [10.043, 13.153, 8.568], [14.181, 4.255, 7.036], [8.172, 0.369, 8.687], [9.135, 1.172, 11.146], [1.725, 10.154, 5.488], [12.352, 14.064, 9.819], [4.522, 6.488, 3.874], [12.899, 2.23, 12.038], [0.788, 8.914, 8.422], [14.228, 4.571, 12.645], [2.403, 6.866, 7.229], [2.916, 11.008, 3.078], [14.505, 11.369, 0.653], [5.374, 8.571, 5.524], [10.02, 12.483, 2.127], [8.746, 6.553, 0.805], [9.209, 6.63, 4.672], [12.486, 1.42, 8.377], [7.958, 2.18, 0.826], [13.075, 0.212, 5.614], [3.24, 3.492, 6.148], [5.656, 9.468, 13.619], [12.947, 8.175, 11.059], [11.025, 11.374, 12.99], [6.437, 0.35, 12.518], [9.049, 10.296, 0.028], [7.131, 1.025, 3.528], [13.886, 9.225, 2.938], [11.748, 14.32, 14.044], [12.837, 1.757, 14.768], [9.799, 2.623, 6.539], [4.33, 14.958, 2.312]]}}, "structure_relaxed_by_dft": {"cubic_cell_side_angstrom": 15.134, "positions_angstrom": {"Se": [[10.854, 4.765, 0.425], [12.381, 6.746, 8.47], [10.206, 4.56, 9.197], [2.356, 7.719, 11.171], [14.756, 11.338, 10.014], [2.884, 4.3, 13.785], [6.298, 15.066, 6.038], [4.133, 6.364, 14.861], [15.058, 11.829, 6.15], [6.289, 3.478, 8.699], [7.79, 6.689, 10.734], [2.834, 3.831, 10.012], [6.632, 3.702, 12.714], [0.588, 14.681, 10.138], [3.359, 11.534, 8.76], [0.249, 7.398, 14.767], [2.001, 7.437, 3.205], [3.494, 10.269, 14.244], [2.01, 2.11, 12.554], [2.075, 14.515, 6.08]], "Sn": [[5.271, 13.169, 9.372], [9.436, 7.007, 8.221], [1.596, 5.559, 1.191], [2.488, 7.977, 13.768], [4.052, 0.848, 6.885], [1.158, 12.849, 8.283], [8.096, 3.846, 10.538], [0.491, 1.702, 5.783], [0.833, 5.652, 9.983], [4.475, 4.721, 11.773]], "Te": [[5.691, 12.974, 0.887], [0.896, 1.97, 2.889], [13.433, 8.442, 6.961], [6.689, 8.862, 1.14], [9.478, 14.51, 0.28], [7.081, 12.269, 3.401], [12.03, 6.151, 12.498], [11.209, 9.573, 3.7], [6.91, 4.827, 1.534], [14.08, 4.832, 2.599], [8.815, 8.298, 12.817], [11.208, 11.754, 5.434], [7.089, 9.676, 8.851], [4.566, 12.57, 4.649], [12.897, 9.799, 13.805], [11.451, 10.356, 7.814], [7.044, 12.052, 7.445], [4.458, 2.096, 0.634], [0.791, 13.083, 2.641], [7.763, 9.244, 4.217], [13.854, 0.019, 2.696], [2.198, 0.651, 14.634], [0.084, 13.231, 13.582], [0.356, 1.741, 8.947], [1.327, 11.368, 11.95], [5.128, 7.28, 10.82], [10.496, 3.037, 2.416], [4.353, 0.675, 9.629], [9.207, 10.265, 10.728], [0.487, 5.985, 4.941], [6.352, 5.818, 7.63], [12.501, 7.011, 1.672], [4.056, 13.913, 13.455], [6.761, 12.866, 11.803], [3.686, 3.171, 3.474], [7.016, 4.983, 4.992], [11.746, 4.254, 5.209], [9.781, 0.714, 4.652], [10.14, 13.357, 8.404], [14.048, 4.097, 6.828], [8.358, 0.401, 8.758], [9.172, 1.223, 11.251], [1.685, 10.089, 5.607], [12.521, 14.129, 9.608], [4.499, 6.497, 3.987], [12.993, 2.578, 12.17], [0.698, 8.841, 8.509], [14.456, 4.827, 12.953], [2.206, 6.766, 7.312], [2.906, 10.901, 3.123], [14.673, 11.503, 0.706], [5.409, 8.617, 5.573], [10.106, 12.325, 1.912], [8.874, 6.654, 0.709], [9.177, 6.703, 4.815], [12.702, 1.508, 8.298], [8.142, 2.366, 1.008], [13.182, 0.163, 5.471], [3.124, 3.419, 6.307], [5.972, 9.442, 13.592], [12.993, 8.428, 11.371], [10.989, 11.63, 13.064], [6.332, 0.352, 12.609], [8.935, 10.595, 14.953], [7.161, 1.027, 3.71], [13.883, 9.201, 2.903], [12.012, 14.513, 14.22], [13.315, 1.789, 14.784], [9.956, 2.659, 6.74], [4.367, 14.927, 2.379]]}}, "run_times": ["melt and quench on a learned NEP in LAMMPS, and an anneal on PET-MAD-S 1.6, 6 runs (100 atoms): 860 to 956 s each on 4 vCPUs (AMD EPYC).", "r²SCAN+rVV10 relaxation in VASP, 6 runs (100 atoms): 1,383 to 3,177 s each on 16 vCPUs (AMD EPYC, Intel Xeon).", "r²SCAN response to a field in VASP, with no result, 2 runs: 87 to 9,646 s each on 16 vCPUs (AMD EPYC, Intel Xeon).", "r²SCAN+rVV10 elastic constants in VASP, 6 runs (100 atoms): 989 to 2,706 s each on 16 vCPUs (AMD EPYC, Intel Xeon).", "HSE06 levels in VASP, 4 runs (100 atoms): 218 to 269 s each on 16 vCPUs (AMD EPYC).", "r²SCAN optical spectrum in VASP, 4 runs (100 atoms): 493 to 1,011 s each on 16 vCPUs (AMD EPYC, Intel Xeon).", "r²SCAN response to a field in VASP, 2 runs (100 atoms): 4,879 to 8,504 s each on 16 vCPUs (AMD EPYC).", "r²SCAN+rVV10 force constants in VASP (100 atoms): 786 s on 16 vCPUs (Intel Xeon)."]}